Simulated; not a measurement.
{"formula": "C7H14ClN10NdO6", "space_group": "P-1", "property": "Bader charges", "method": {"name": "r²SCAN+rVV10, with Bader's analysis of the density", "program": "our DFT code", "known_error": "In our tests on ten compounds of lanthanides with 4f in the core, our DFT code's charge on the lanthanide was 0.03 to 0.08 e higher than VASP's, and no other element's differed by more."}, "notes": ["Sites are numbered by element in the order of the structure's list, and are given only where an element's atoms differ by 0.05 e or more.", "A Bader charge is not an oxidation state: in a salt it's usually smaller, and in an alloy it also counts how the atoms share the space.", "Our own script averages the atoms' charges, and gives any maximum of the density on a bond between two like atoms of a non-metal or metalloid to those atoms.", "The remaining notes are on the crystal's structure and ground state.", "Nd is calculated as trivalent, with its 4f electrons held in the core, so their moment and levels are left out. Its PAW file is pslibrary's, regenerated with an added f projector that was set by agreement with VASP.", "The gap in r²SCAN+rVV10 is usually too narrow, but the 4f levels that are left out, above all Pr's and Tb's, can really lie inside a wide gap, and make the real one narrower still."], "structure": {"cell": {"a": 8.862, "b": 10.005, "c": 9.76, "alpha": 65.53, "beta": 71.71, "gamma": 85.7}, "sites": [["Nd", "2i", 0.1107, 0.0616, 0.1723], ["C", "2i", 0.0838, 0.7952, 0.5473], ["C", "2i", 0.1251, 0.7755, 0.0349], ["C", "2i", 0.1676, 0.6658, 0.6383], ["C", "2i", 0.2425, 0.6685, 0.0993], ["C", "2i", 0.2985, 0.0325, 0.588], ["C", "2i", 0.3255, 0.5613, 0.4443], ["C", "2i", 0.373, 0.5511, 0.9092], ["O", "2i", -0.0128, 0.8549, 0.626], ["O", "2i", 0.0762, 0.7643, 0.9325], ["O", "2i", 0.0851, 0.8703, 0.0907], ["O", "2i", 0.1222, 0.8346, 0.4005], ["O", "2i", 0.1629, 0.0695, 0.69], ["O", "2i", 0.2748, 0.1346, 0.8924], ["N", "2i", 0.1149, 0.4321, 0.6356], ["N", "2i", 0.19, 0.4206, 0.1313], ["N", "2i", 0.1807, 0.3612, 0.551], ["N", "2i", 0.2052, 0.559, 0.5712], ["N", "2i", 0.2401, 0.3437, 0.0503], ["N", "2i", 0.2726, 0.5523, 0.0453], ["N", "2i", 0.3107, 0.4358, 0.4312], ["N", "2i", 0.3542, 0.4189, 0.9115], ["N", "2i", 0.4419, 0.6683, 0.3542], ["N", "2i", 0.4697, 0.6647, 0.7911], ["H", "2i", 0.0942, 0.6103, 0.7609], ["H", "2i", 0.1506, 0.1773, 0.6327], ["H", "2i", 0.1925, 0.6179, 0.2276], ["H", "2i", 0.2238, 0.1088, 0.8299], ["H", "2i", 0.279, 0.7089, 0.6357], ["H", "2i", 0.2736, 0.0405, 0.4823], ["H", "2i", 0.3547, 0.7294, 0.0674], ["H", "2i", 0.3249, 0.9206, 0.6548], ["H", "2i", 0.3723, 0.0816, 0.8862], ["H", "2i", 0.4013, 0.1066, 0.5539], ["H", "2i", 0.4117, 0.7731, 0.3341], ["H", "2i", 0.4435, 0.3618, 0.2907], ["H", "2i", 0.4978, 0.7485, 0.8139], ["H", "2i", 0.4773, 0.3448, 0.7399], ["Cl", "2i", 0.4305, 0.043, 0.177]], "relaxed_in": "r²SCAN+rVV10", "starting_structure": "a measured one from the Crystallography Open Database"}, "values": {"mean_charges_e": {"Nd": 2.35, "C": 1.13, "O": -1.27, "N": -0.63, "H": 0.32, "Cl": -0.76}, "charges_of_unlike_sites_e": {"C1": 1.79, "C2": 1.78, "C3": 0.33, "C4": 0.34, "C5": 0.44, "C6": 1.63, "C7": 1.62, "O1": -1.3, "O2": -1.28, "O3": -1.31, "O4": -1.29, "O5": -1.21, "O6": -1.25, "N1": -0.07, "N2": -0.07, "N3": -0.15, "N4": -0.88, "N5": -0.17, "N6": -0.89, "N7": -0.73, "N8": -0.72, "N9": -1.29, "N10": -1.32, "H1": 0.13, "H2": 0.64, "H3": 0.13, "H4": 0.63, "H5": 0.09, "H6": 0.06, "H7": 0.11, "H8": 0.05, "H9": 0.61, "H10": 0.03, "H11": 0.47, "H12": 0.51, "H13": 0.47, "H14": 0.5}, "mean_basin_volumes_Å3": {"Nd": 16.4, "C": 6.3, "O": 15.2, "N": 13.1, "H": 4.1, "Cl": 31.3}}, "ground_state": {"method": "r²SCAN+rVV10", "program": "our DFT code", "energy_above_hull_meV_per_atom": 209, "magnetic_order_without_4f_moments": "none"}, "run_times": {"this_property": ["Our DFT code, r²SCAN+rVV10 single point with Bader charges (78 atoms, 60 k-points): 79 s on 16 vCPUs (AMD EPYC)."]}}